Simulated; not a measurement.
{"formula": "Be(H2PO2)2", "space_group": "P4_12_12", "property": "point defect", "of": {"defect": "H vacancy", "site_is_one_of": [["H", "8b", 0.0075, 0.1623, 0.1851], ["H", "8b", 0.018, 0.4378, 0.3543]]}, "method": {"name": "DD-RSH-CAM supercell at one k-point, with the atoms held where r²SCAN+rVV10 left them after a search in PBEsol, and corrected for its size", "program": "VASP 6.6.1, with our DFT code for the band gap and the permittivities, and pydefect 0.10.1 for the correction", "known_error": "Seven anion vacancies' levels were 0.2 eV from measured ones on average."}, "notes": ["Charges from +1 to −1 were calculated, in a supercell of 176 atoms whose images lie 10.0 Å apart. There, at one mean-value k-point, away from Γ, VASP relaxed seven defect structures with PBEsol, and then, with r²SCAN+rVV10, the best at each charge that the defect held. A relaxation stops, often at its first step in the second functional, once it is predicted to gain under 4 meV more in the first or 8 meV in the second, and that gain is counted. One that runs out of steps may have up to 50 meV left. The size correction (after Kumagai and Oba) uses a static permittivity of 3.9 to 4.2 by axis.", "Only the nearest neighbours are listed, so longer bonds may be left out.", "In our tests on nine oxides of Zn, Cd or main-group metals, DD-RSH-CAM's gap was always wider than the measured one, by 0.7 eV on average. So this gap may be too wide, and levels may lie nearer one edge or both than is given.", "The remaining notes are on the crystal's structure and ground state.", "The gap in r²SCAN+rVV10 is typically 20 to 30% too narrow, by our tests."], "caution": "Some of these results are doubtful; see the notes after them.", "values": {"host_band_gap_eV": 10.26, "stable_charges": [1, -1], "transition_levels": [{"charges": "+1/-1", "above_valence_band_eV": 5.88, "below_conduction_band_eV": 4.38}]}, "structure": {"cell": {"a": 4.998, "c": 19.024}, "sites": [["Be", "4a", 0.01, 0.01, 0], ["H", "8b", 0.0075, 0.1623, 0.1851], ["H", "8b", 0.018, 0.4378, 0.3543], ["P", "8b", 0.0036, 0.4411, 0.1752], ["O", "8b", 0.0565, 0.2197, 0.9362], ["O", "8b", 0.0617, 0.7113, 0.9715]], "relaxed_in": "r²SCAN+rVV10", "starting_structure": "a measured one from the Crystallography Open Database"}, "ground_state": {"method": "r²SCAN+rVV10", "program": "our DFT code", "energy_above_hull_meV_per_atom": 32, "magnetic_order": "none"}, "notes_on_the_results": {"notes": ["VASP then ran DD-RSH-CAM on three of the defect's structures and on the perfect cell, with the atoms held. Those are the states that were stable in r²SCAN or might become so, and the hybrid hasn't tested any other charge. The valence-band top is the perfect cell's highest level, moved by r²SCAN's step from its k-point to the true top, and the gap of 10.3 eV is DD-RSH-CAM's by our DFT code. DD-RSH-CAM's share of exact exchange falls from 100% at short range to 41% at long range, which is the inverse of the crystal's electronic permittivity, and is half way between at 0.4 Å.", "As the Fermi level rises through the gap, the defect's charge goes from +1 to −1. (+1/−1) lies 5.88 eV above the valence-band top and 4.38 eV below the conduction-band bottom. It takes more than one electron at once (negative U), and there the charge 0 lies 0.48 eV higher.", "Counting from the valence-band top, the study from r²SCAN+rVV10's energies, in HSE06's gap of 7.5 eV, has (+1/−1) at 4.00 eV. That puts (+1/−1) 3.52 eV below HSE06's conduction-band bottom.", "At a charge of +1, one O atom nearby moves 1.3 Å towards the site, and then has 1 P at 1.48 Å and 1 Be at 1.70 Å, while 4 other O atoms move 0.8 to 1.3 Å towards the site. At a charge of −1, one O atom nearby moves 1.4 Å, and then has 1 P at 1.50 Å and 1 Be at 1.63 Å, while 3 other O atoms move 0.9 to 1.2 Å.", "At a charge of −1, DD-RSH-CAM leaves a force of 2.1 eV/Å, net of any in the perfect cell, on an atom, so that state might gain up to some tenths of an eV by relaxing.", "It didn't settle on every site, so a lower one may have been missed.", "The remaining notes are on the crystal's structure and ground state.", "Its volume ends 6% smaller than in the measured structure from which it began. The calculation leaves out thermal and zero-point expansion."]}, "run_times": {"this_property": ["Our DFT code, r²SCAN DFPT permittivity and Born charges with their ground state (44 atoms, 32 k-points, further k-points of its own for the field's response): 13 s on 16 vCPUs (AMD EPYC).", "Our DFT code, RPA@r²SCAN dielectric matrix at one q-point with its ground state (44 atoms, 4 k-points, 1,983 empty bands, 150 eV screening cutoff): 3.0 min on 16 vCPUs (Intel Xeon).", "Our DFT code, DD-RSH-CAM single point (44 atoms, 16 k-points): 1.7 min on 16 vCPUs (Intel Xeon).", "Our DFT code, r²SCAN single point (44 atoms, 32 k-points): 18 s on 4 vCPUs (AMD EPYC).", "Our DFT code, r²SCAN single point (44 atoms, 98 k-points): 16 s on 16 vCPUs (AMD EPYC).", "Our DFT code, r²SCAN single point with band energies (44 atoms, 32 k-points, bands at 26 k-points): 21 s on 16 vCPUs (AMD EPYC).", "Our DFT code, r²SCAN single point with band energies (44 atoms, 32 k-points, bands at 3 k-points): 21 s on 4 vCPUs (AMD EPYC).", "Our DFT code, HSE06 single point (44 atoms, 16 k-points): 65 s on 16 vCPUs (Intel Xeon).", "Our DFT code, r²SCAN single point with band energies (44 atoms, 36 k-points, bands at 4 k-points): 23 s on 4 vCPUs (Intel Xeon).", "Our DFT code, r²SCAN DFPT Γ-point phonons, permittivity and Born charges with their ground state (44 atoms, 32 k-points, further k-points of its own for the field's response): 2.6 min on 16 vCPUs (Intel Xeon).", "pydefect, finite-size charge corrections, 8 runs: 2 to 3 s each on 4 vCPUs, summing to 18 s.", "Its runs, timed or not, include those on the perfect crystal, and the semilocal search for the defect's structures."]}}